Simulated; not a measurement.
{"formula": "KNa2PuI6", "space_group": "R3", "property": "relaxed structure and formation energy", "method": {"name": "r²SCAN+rVV10", "program": "dft", "known_error": "On compounds of Pa to Cm in our tests, with or without rVV10, it missed over 50 measured formation enthalpies by 0.07 to 0.08 eV per atom and 147 volumes by 2.2% on average."}, "notes": ["A learned potential took the relaxation's first steps, and DFT finished it. No distortion of lower symmetry was looked for, except any that an order of spins or orbitals brings, so the crystal may be unstable against one.", "The values with spin–orbit coupling rest on a further run, with no atom moved and the spins started along c. All the others leave it out. With Pa to Cm we haven't tested the coupling's effect on the formation energy against measurement, and it can differ much between functionals and between programs.", "The hull is built from a list of measured and predicted phases of these elements, in the same method. Most of those were relaxed by a learned potential and then loosely by DFT, which in a few left the potential's cell as it was.", "In our tests the cohesive energies of Th to Cm missed by up to 1 eV per atom.", "The density takes Pu's mass number as 244.", "A label such as Na1 counts that element's sites, in the structure's order.", "The formation energy is relative to bcc K, bcc Na, distorted δ-Pu (not its usual form, antiferromagnetic in r²SCAN+rVV10, unlike the real metal) and solid I₂.", "Our list of phases has no other structure of this formula, so none was compared.", "A partly filled 5f shell has several states in r²SCAN, and a calculation can end in one that is up to 0.1 eV per atom above the lowest, with another gap and another ranking of the magnetic orders.", "The moments on plutonium are the spins alone, without the orbital moment, which opposes the spin and is usually as large or larger. The real moments on plutonium, and their order, may be quite different, or they may vanish. With five 5f electrons plutonium's real moment is about 1 μB at most, and with six it is zero, so a larger spin here doesn't mean a larger real moment.", "Plutonium has no stable isotope, so this crystal is radioactive.", "With spin–orbit coupling a gap in r²SCAN+rVV10 is usually too narrow, so it needn't be nearer the real one than the gap without.", "r²SCAN+rVV10 can choose the wrong magnetic order, or give one to a crystal that really has none."], "caution": "Some of these results are doubtful; see the notes after them.", "values": {"formation_energy_eV_per_atom": -1.47, "energy_above_hull_meV_per_atom": 36, "cohesive_energy_eV_per_atom": 3.03, "band_gap_eV": 1.05, "gap_is_direct": true, "least_direct_gap_eV": 1.05, "density_g_per_cm3": 4.4, "volume_Å3_per_atom": 41.13, "magnetic_order": "ferromagnetic", "kind_of_order_is_decided_in_this_method": false, "net_moment_μB_per_formula_unit": 5.0, "formation_energy_with_spin_orbit_eV_per_atom": -1.445, "band_gap_with_spin_orbit_eV": 0.91, "dimensions_of_bonding": 3, "is_polar": true, "nearest_neighbours_Å": {"Pu–I": 3.11, "Na–I": 3.14, "K–I": 3.39}, "neighbours": {"K": "6 I (3 at 3.39 and 3 at 3.53 Å) [KI₆ octahedron, angles 81 to 103°]", "Na1": "6 I (3 at 3.14 and 3 at 3.23 Å) [NaI₆ octahedron, angles 84 to 95°]", "Na2": "6 I (3 at 3.17 and 3 at 3.26 Å) [NaI₆ octahedron, angles 80 to 97°]", "Pu": "6 I at 3.11 Å [PuI₆ octahedron, angles 85 to 95°]", "I1": "1 Pu at 3.11 Å, 2 Na at 3.17 and 3.23 Å and 1 K at 3.53 Å", "I2": "1 Pu at 3.11 Å, 2 Na at 3.14 and 3.26 Å and 1 K at 3.39 Å"}, "lowest_mixture_of_other_formulas": [{"formula": "NaI", "space_group": "Fm-3m", "share_of_atoms": 0.4, "formation_energy_eV_per_atom": -1.472, "structure_is_from": "the Materials Project"}, {"formula": "K2PuI5", "space_group": "Pnma", "share_of_atoms": 0.4, "formation_energy_eV_per_atom": -1.586, "structure_is_by_analogy": true}, {"formula": "PuI3", "space_group": "Cmcm", "share_of_atoms": 0.2, "formation_energy_eV_per_atom": -1.414, "structure_is_from": "the Materials Project"}], "energy_above_that_mixture_meV_per_atom": 36}, "structure": {"cell": {"a": 8.014, "c": 22.183}, "sites": [["K", "3a", 0, 0, 0], ["Na", "3a", 0, 0, 0.1873], ["Na", "3a", 0, 0, 0.6992], ["Pu", "3a", 0, 0, 0.5131], ["I", "9b", 0.0087, 0.3356, 0.1047], ["I", "9b", 0.0543, 0.7085, 0.2676]], "relaxed_in": "r²SCAN+rVV10", "before_relaxation": {"source": "a calculated one from the Alexandria database", "space_group": "R3", "cell": {"a": 8.172, "c": 22.775}, "sites": [["K", "3a", 0, 0, 0], ["Na", "3a", 0, 0, 0.1896], ["Na", "3a", 0, 0, 0.7015], ["Pu", "3a", 0, 0, 0.5136], ["I", "9b", 0.0168, 0.3402, 0.106], ["I", "9b", 0.06, 0.7061, 0.2672]]}}, "notes_on_the_results": {"notes": ["Through its 6 I, Na1 shares edges with 3 Pu, and corners with 6 Na (Na–I–Na 129 to 145°). Through its 6 I, Na2 shares a face with 1 Pu, and corners with 6 Na (Na–I–Na 129 to 145°) and 3 Pu. Through its 6 I, Pu shares a face with 1 Na, edges with 3 Na, and corners with 3 Na. That count leaves out K.", "The magnetic order is undecided, since the lowest states are too close to rank with confidence.", "A distortion to a lower symmetry shifts atoms by up to 0.03 Å, which is averaged out in the structure that is given.", "The band gap is direct, at the zone-boundary point k = (0, 0.5, 1). Both edges of the gap belong to the majority spin. The valence bands are as high at the zone-boundary point k = (0.5, 0, 0.5), to within 0.01 eV. r²SCAN puts the filled 5f levels of plutonium too high and the empty ones too low, so the real gap may be much wider than r²SCAN's, as it was by 1.5 to 2 eV in our tests of three dioxides. Here k is in the reciprocal axes of the conventional cell."]}, "run_times": {"relaxation_and_ground_state": ["The learned potential PET-OMat, first guess at the structure, which DFT may not use (10 atoms): 7 s on 4 vCPUs (Intel Xeon).", "r²SCAN+rVV10 single point (10 atoms, 25 k-points, spin-polarised): 58 s on 4 vCPUs (AMD EPYC).", "r²SCAN+rVV10 single point, 7 runs (spin-polarised): from 38 s (10 atoms, 4×4×4 k-mesh, light settings) to 8.3 min (10 atoms, 120 k-points) on 16 vCPUs (Intel Xeon), summing to 20 min.", "r²SCAN+rVV10 relaxation, 5 runs (spin-polarised): from 50 s (10 atoms, 100 k-points, 2 steps) to 23 min (20 atoms, 60 k-points, 2 steps) on 16 vCPUs, summing to 55 min.", "r²SCAN+rVV10 single point with band energies, 3 runs (10 atoms, spin-polarised): from 3.4 min (3×3×3 k-mesh, bands at 14 k-points) to 8.4 min (120 k-points, bands at 46 k-points) on 16 vCPUs (Intel Xeon), summing to 19 min.", "r²SCAN+rVV10+SOC single point with band energies, 2 runs (10 atoms, 3×3×3 k-mesh): 12 min (bands at 14 k-points) and 35 min (with a search for the band edges over many further k-points) on 16 vCPUs (Intel Xeon).", "Together these used 38 vCPU-hours."]}}